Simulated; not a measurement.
{"formula": "Sb4O4(SO4)(OH)2", "space_group": "Pca2_1", "property": "point defect", "of": {"defect": "Cl on O's site", "site": ["O", "4a", 0.2233, 0.0369, 0.0714]}, "method": {"name": "r²SCAN supercell at one k-point, searched from several starting structures in PBEsol, corrected for its size, and set against HSE06's band edges", "program": "VASP 6.6.1, with our DFT code for the band edges and the permittivity, and pydefect 0.10.1 for the correction"}, "notes": ["The band edges are HSE06's, by our DFT code, 4.6 eV apart. Aligned by the mean electrostatic potential, HSE06's valence-band top lies 0.46 eV below r²SCAN's, and its conduction-band bottom 0.30 eV above r²SCAN's, whose gap is 3.89 eV with the supercell's settings. These values leave out spin–orbit coupling, which narrows the ground state's gap by 0.04 eV. Unless it is said below, a deep level stays put while those edges move, so its depth changes by that edge's shift.", "Only the nearest neighbours are listed, so longer bonds may be left out.", "The remaining notes are on the crystal's structure and ground state.", "The gap in r²SCAN is typically 20 to 30% too narrow, by our tests."], "caution": "Some of these results are doubtful; see the notes after them.", "structure": {"cell": {"a": 5.803, "b": 11.308, "c": 15.024}, "sites": [["Sb", "4a", 0.0209, 0.1382, 0], ["Sb", "4a", 0.0529, 0.3586, 0.4839], ["Sb", "4a", 0.1032, 0.4124, 0.1586], ["Sb", "4a", 0.1545, 0.0928, 0.3188], ["O", "4a", 0.0383, 0.2916, 0.7703], ["O", "4a", 0.0717, 0.0104, 0.8844], ["O", "4a", 0.1165, 0.4905, 0.5859], ["O", "4a", 0.1543, 0.8879, 0.2201], ["O", "4a", 0.1477, 0.7515, 0.8176], ["O", "4a", 0.1847, 0.294, 0.0668], ["O", "4a", 0.2044, 0.1922, 0.428], ["O", "4a", 0.2233, 0.0369, 0.0714], ["O", "4a", 0.2193, 0.4475, 0.9134], ["O", "4a", 0.2268, 0.698, 0.6635], ["H", "4a", 0.1382, -0.0154, 0.111], ["H", "4a", 0.1408, 0.3976, 0.8702], ["S", "4a", 0.1818, 0.7623, 0.244]], "relaxed_in": "r²SCAN", "starting_structure": "a measured one from the Crystallography Open Database"}, "values": {"stable_charges": null, "transition_levels": null, "formation_energy_with_fermi_level_at_valence_band_top_eV": null, "formation_energy_with_fermi_level_in_mid_gap_eV": null}, "ground_state": {"method": "r²SCAN", "program": "our DFT code", "energy_above_hull_meV_per_atom": 0, "magnetic_order": "none"}, "notes_on_the_results": {"notes": ["Charges from +3 to −3 were calculated, in a supercell of 136 atoms whose images lie 11.6 Å apart. There, at one mean-value k-point, away from Γ, VASP relaxed 28 defect structures with PBEsol, and then, with r²SCAN, the best at each charge that the defect held. A relaxation stops, often at its first step in the second functional, once it is predicted to gain under 4 meV more in the first or 8 meV in the second, and that gain is counted. One that runs out of steps may have up to 50 meV left. The size correction (after Kumagai and Oba) uses a static permittivity of 13 to 26 by axis. Of three sites it is on the one that is lowest at a charge of +1, by 0.19 and 0.81 eV in PBEsol. Its other charges were started only there, and on another site its levels may differ. Of the ten sites that O has, only three were calculated.", "The defect's levels aren't settled, since at a charge of −1 a run didn't finish or didn't settle, and at a charge of −3 the whole cell rearranged. Started from the same rearrangement, the perfect supercell gains nothing that matters in PBEsol, so the rearrangement is the defect's own, and reaches too far for this cell.", "The study goes on without counting those runs of the defect, so none of the numbers below is settled. As the Fermi level rises through the gap, the defect's charge goes from +1 to −1, then −2. (+1/−1) lies 3.02 eV above the valence-band top and 1.63 eV below the conduction-band bottom. It takes more than one electron at once, but there the charge 0 lies 0.07 eV higher with its electron self-trapped (and its self-interaction taken out), so near that a negative U isn't shown. (−1/−2) lies 3.82 eV above the valence-band top and 0.82 eV below the conduction-band bottom. A missing state could only deepen the donor level.", "At a charge of +1, it has 1 Sb at 2.42 Å and 1 H at 2.66 Å, where O had 2 H at 0.97 to 2.49 Å and 1 Sb at 1.96 Å (of which 1 H is now 3.00 Å away), and lies 0.4 Å off the site, and one H atom has moved 2.0 Å away from the defect's site. At a charge of −1, it has 1 Sb at 2.41 Å and 2 H at 2.57 to 2.77 Å, where O had 2 H at 0.97 to 2.49 Å and 1 Sb at 1.96 Å, and lies 0.4 Å off the site, and one H atom has moved 2.7 Å away from the defect's site. At a charge of −2, with one unpaired electron and 65% of the atoms' spin on one Sb, it has 1 H at 2.28 Å and 1 Sb at 2.65 Å, where O had 1 H at 0.97 Å and 1 Sb at 2.84 Å (of which 1 H is now 2.80 Å away), and lies 0.8 Å off the site, and one H atom has moved 2.3 Å away from the defect's site.", "Formation energy, not settled: 1.17 eV with the Fermi level in mid-gap (−1.15 eV at the valence-band top and −0.58 eV at the conduction-band bottom), with chemical potentials, counted from the elements at 0 K, of −1.20 eV for Cl and −1.78 eV for O, in equilibrium with Cl₂ gas at 1000 K and 1 bar, solid SbO₂ from the Materials Project, solid Sb₆O₇(SO₄)₂ from the Materials Project and solid Sb₂O₂(SO₄) (structure by analogy). By these energies the crystal can't form from H₂ and O₂ at 1000 K and 1 bar (−0.71 eV for H and −1.10 eV for O), so the growth that needs the least of those gases is taken, whether or not it is the best. Where the energy is below zero, the defect would form until it had moved the Fermi level.", "At a charge of 0 the defect can capture a hole from the valence-band top, which frees 3.09 eV. Its luminescence isn't settled, since its levels aren't, so these numbers are only for information. The atoms then move, by 9.7 amu^½ Å in mass-weighted distance, and give 1.56 eV to phonons, so the emission peaks at 1.54 eV. Of that relaxation, 0.32 eV is the correction for the cell's size, mostly for the ions' polarisation beyond it. The motion and its forces are only those within the cell. By the forces that set off that motion, the phonons' mean energy is 42 meV, and so the Huang–Rhys factor is 37. That makes the band 0.60 eV wide at half its height in the cold, and 0.73 eV at 300 K. The two states' parabolas cross 0.38 eV up, which is the classical barrier to capture without light. Any error in HSE06's gap passes into these energies. This capture is at the level (+1/0), 3.09 eV above the valence-band top and 1.55 eV below the conduction-band bottom. That isn't among the levels above, since the state at a charge of 0 misses being stable by 0.07 eV where it comes nearest. In that state the electron traps itself. 60% of its orbital is on one Sb, with 17% on one Cl nearby. The Sb's 3 bonds to O, of 1.99 to 2.27 Å, lengthen by between 0.00 and 0.11 Å, and its bond to Cl, of 2.42 Å, lengthens by 0.50 Å. The Sb moves 0.31 Å relative to those neighbours.", "At a charge of −1 and −3 at least one starting structure didn't settle, or rearranged the whole cell, and is left out.", "These further numbers aren't settled. Another state at a charge of −3 isn't counted, since the whole cell rearranged. If it is counted, then by r²SCAN's own states, at +1, 0, −1, −2 and −3, without the trapped one, (−1/−3) lies 1.07 eV below the conduction-band bottom."], "on_the_method": {"known_error": "Twenty donors' levels were 0.15 eV from measured ones on average, but the seven deeper than 0.1 eV were 0.4 off and the worst 1.4; formation energies were 0.5 eV off for Schottky and Frenkel pairs, nearly all in halides, and a like calculation of neutral oxygen vacancies was 0.8 eV off."}}, "run_times": {"this_property": ["Our DFT code, HSE06 single point (68 atoms, 6 k-points): 3.9 min on 32 vCPUs (AMD EPYC).", "Our DFT code, r²SCAN single point with band energies (68 atoms, 30 k-points, bands at 4 k-points): 46 s on 16 vCPUs (AMD EPYC).", "Our DFT code, r²SCAN DFPT Γ-point phonons, permittivity and Born charges with their ground state (68 atoms, 8 k-points, further k-points of its own for the field's response): 6.5 min on 16 vCPUs (AMD EPYC).", "pydefect, finite-size charge corrections, 42 runs: 2 to 10 s each on 4 vCPUs (AMD EPYC), summing to 2.1 min.", "Its runs, timed or not, include those on the perfect crystal, and any on an element, but not those behind its hull of competing phases."]}}